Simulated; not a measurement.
{"material": "amorphous SiO₂/largely crystalline HfO₂ with an oxide layer of 50% Gd and 50% Tm", "family": "dipole layers between amorphous silica and largely crystalline hafnia", "design": {"dopant": "Tm", "codopant": "Gd", "share": 50}, "added_cations_1e14_per_cm2": {"Gd": 3.63, "Tm": 3.63}, "method": "Learned potentials made this structure. NEP89 quenched the two films, and PET-MAD relaxed them, and then, with every mass set to 25 u, melted the middle of the stack at 5000 K, held it at 3200 K for 4.5 ps, cooled it to 1400 K in 9 ps and then to 100 K, and relaxed it. r²SCAN in VASP at 420 eV (PAW, Γ point, dipole correction) then relaxed it for up to 12 steps, towards 0.12 eV/Å. Atoms tagged 0 stayed where the potentials put them, and those tagged 2 moved as one body. A threshold shift is the vacuum step of a blank, which is the same stack with a layer of HfO₂, less this stack's. The learned potential is poor for open 4f shells, so it melted Y in place of Gd, and only the DFT relaxation tells the two apart. There Gd is trivalent, with its 4f electrons held in the core, so their levels are left out of the gap. The learned potential is poor for open 4f shells, so it melted Lu in place of Tm, and only the DFT relaxation tells the two apart. There Tm is trivalent, with its 4f electrons held in the core, so their levels are left out of the gap. Our DFT code has no PAW file of Eu, Gd or Yb with 4f in the core, so VASP calculated these cells. The undoped ones are our DFT code's.", "check_against_measurements": "This method missed its check: for six elements, differences between mean shifts were 0.32 V off, where 0.25 was allowed and predicting no change gives 0.44. That supports a large change's direction, and not its size. The other quantities are unchecked. Measured with Gd alone, in other stacks: about −0.35 V from a cap of unknown dose, though +0.11 V without the gate's silicon overlayer (Caraveo-Frescas et al., Applied Physics Letters, 2012). No measured shift was compared for Tm.", "limits": "There is no silicon channel, gate metal or fixed charge, and the layer was put at the interface by hand. The potentials have no explicit long-range electrostatics. PET-MAD's energies favour large dipoles more than r²SCAN's do, so it probably exaggerates differences between layers. The slab's free faces can set its gap. The melt's height is fixed by an assumed volume for each oxide, which the added thickness mostly repeats.", "note": "This is one small glass. Its step scatters from glass to glass by 0.6 to 1.2 V, depending on the layer, so only the mean of many is a prediction. A state's shares are of its weight inside VASP's PAW spheres, and another division would give other shares.", "caution": "Some of these results are doubtful; see the notes after them.", "zero_of_the_shifts": "The blank only adds HfO₂ to HfO₂, which should shift nothing, yet its vacuum step lies 0.26 ± 0.05 V from that of the stack with no layer, for an unknown cause. So the zero of these shifts is unsure by about that much, and those from the blank were mostly more negative than the measured ones.", "threshold_shift_of_all_cells_V": {"mean": -0.281, "standard_error": 0.082, "cells": 128, "mean_from_the_stack_with_no_layer": -0.016}, "r2SCAN": {"vacuum_step_hafnia_less_silica_eV": -0.289, "slab_gap_eV": 3.985, "highest_filled_state_shares": {"O": 0.94, "Si": 0.0, "Hf": 0.06, "Tm": 0.0, "Gd": 0.0}, "lowest_empty_state_shares": {"O": 0.33, "Si": 0.09, "Hf": 0.17, "Tm": 0.2, "Gd": 0.2}, "threshold_shift_V": -1.001, "largest_force_left_eV_per_angstrom": 0.096, "dopants": {"Gd": {"effective_coordination_number": 4.83, "oxygen_bond_angstrom": 2.266, "share_of_its_oxygens_on_Si": 0.39, "share_of_its_oxygens_on_Hf": 0.67}, "Tm": {"effective_coordination_number": 5.05, "oxygen_bond_angstrom": 2.201, "share_of_its_oxygens_on_Si": 0.43, "share_of_its_oxygens_on_Hf": 0.65}}, "Si_O_Si_bridges": 42, "oxygens_on_one_Si": 13, "O_O_bonds": 0}, "structure_from_the_learned_potentials": {"cell_angstrom": [10.5, 10.5, 29.0], "elements": "O Si O Si O O O Si Si Si Si O O O O O O O Si O O O O O O O O Si Si O O O Si Si Si Si O O O O O Si O Si Si O O Si O O O Si Si Si O O Si O O O O O O O O O O Si Si O O Si O O O Hf Hf O O O O Hf Hf O O Hf O O O Hf Hf O Hf O O O O O O Hf Hf Hf O Hf Hf O O O O O O O O O Hf Hf Hf O O O O Hf Hf O O O Hf O O Hf O Hf Hf O Hf O O O O Hf O O O O O O O Tm O Gd O Tm O O O O O O Gd Gd Tm Tm O Gd", "tags": "00011100100010000111001100100010110000110000111000011111110011111011111012211122112222122111112111222211121111111112222122222211112121212212222211111111111111111111", "positions_angstrom": [[5.39, 8.342, 5.696], [2.246, 3.444, 5.78], [2.34, 6.485, 7.764], [2.458, 6.234, 11.312], [7.977, 3.427, 10.917], [5.712, 2.375, 10.044], [1.194, 2.421, 5.062], [0.856, 8.887, 6.278], [7.751, 4.706, 9.922], [4.861, 2.137, 6.394], [2.404, 6.354, 6.134], [0.125, 1.775, 7.387], [7.475, 0.19, 10.287], [1.341, 10.381, 5.84], [5.27, 7.155, 8.011], [6.27, 3.005, 6.406], [5.158, 4.375, 8.254], [1.726, 2.76, 12.082], [9.885, 9.71, 11.783], [7.795, 5.458, 18.282], [3.773, 2.955, 5.487], [7.704, 4.504, 8.29], [2.862, 1.127, 16.752], [5.737, 10.393, 12.188], [3.962, 6.274, 5.766], [1.108, 8.76, 7.876], [2.353, 7.486, 10.222], [6.443, 4.4, 7.259], [5.823, 9.786, 6.309], [7.312, 9.922, 5.72], [7.543, 1.654, 12.668], [1.628, 7.661, 5.54], [8.644, 4.829, 14.93], [7.445, 3.265, 12.431], [0.986, 2.712, 8.367], [5.941, 8.342, 8.867], [6.418, 5.698, 6.267], [5.719, 9.681, 7.938], [0.107, 8.401, 12.393], [1.998, 6.649, 12.874], [4.353, 1.982, 7.945], [0.433, 1.247, 5.884], [5.031, 0.62, 5.836], [8.786, 10.09, 6.273], [1.493, 8.221, 13.242], [5.168, 8.674, 10.203], [3.98, 5.699, 11.501], [1.553, 7.498, 8.777], [9.752, 8.802, 6.01], [9.444, 0.815, 5.421], [1.853, 4.984, 5.444], [2.438, 2.188, 10.785], [0.049, 5.308, 9.802], [5.584, 5.566, 11.808], [10.367, 0.609, 12.272], [3.318, 0.88, 10.995], [7.268, 0.228, 11.948], [3.305, 3.405, 10.008], [0.121, 3.906, 9.014], [8.699, 10.322, 7.888], [7.569, 8.294, 9.078], [6.438, 5.529, 10.424], [8.572, 3.759, 13.571], [0.174, 6.691, 8.995], [9.75, 9.463, 10.182], [2.088, 3.343, 7.378], [1.408, 1.766, 9.576], [8.402, 9.679, 9.322], [4.637, 3.116, 9.142], [9.061, 5.542, 10.392], [8.314, 9.515, 12.403], [5.295, 6.881, 6.409], [5.981, 0.636, 16.11], [7.805, 0.54, 23.934], [7.477, 9.29, 22.121], [4.76, 7.608, 18.91], [8.206, 2.138, 20.106], [8.868, 8.068, 19.715], [10.246, 0.545, 23.883], [4.948, 9.296, 21.924], [1.894, 6.394, 16.571], [1.021, 5.763, 14.966], [1.114, 4.04, 22.409], [2.554, 4.039, 23.936], [4.995, 7.544, 23.883], [8.95, 5.79, 23.509], [6.536, 3.688, 20.296], [7.805, 4.04, 23.938], [2.227, 2.29, 22.122], [1.743, 2.4, 19.478], [9.398, 6.13, 19.978], [0.424, 9.575, 17.748], [6.464, 5.205, 16.931], [9.079, 0.226, 19.576], [2.555, 0.539, 23.936], [1.702, 3.864, 14.731], [7.82, 9.47, 17.487], [6.012, 6.884, 12.663], [7.477, 2.291, 22.122], [3.699, 5.789, 23.51], [3.7, 9.288, 23.509], [6.364, 4.041, 22.411], [2.3, 3.75, 17.856], [9.204, 3.947, 17.79], [0.14, 9.307, 19.709], [2.227, 9.29, 22.121], [3.729, 2.12, 19.439], [6.284, 7.775, 20.209], [9.597, 6.034, 14.09], [10.366, 5.602, 18.385], [5.349, 3.625, 17.694], [9.146, 3.936, 19.903], [4.122, 5.686, 19.226], [10.052, 4.598, 15.919], [4.742, 3.84, 19.598], [1.113, 0.54, 22.41], [8.951, 2.29, 23.511], [10.246, 4.045, 23.88], [10.2, 2.297, 21.925], [8.08, 2.229, 18.131], [7.805, 7.54, 23.935], [1.114, 7.54, 22.408], [8.95, 9.29, 23.51], [2.554, 7.538, 23.934], [10.198, 9.299, 21.924], [10.198, 5.799, 21.924], [6.079, 9.23, 16.327], [2.861, 7.997, 18.527], [1.18, 0.533, 20.242], [7.296, 9.436, 19.452], [2.227, 5.788, 22.121], [1.609, 2.592, 16.344], [6.364, 7.54, 22.41], [6.663, 0.702, 20.271], [6.364, 0.539, 22.409], [0.092, 1.535, 15.433], [7.477, 5.789, 22.123], [10.246, 7.545, 23.88], [0.753, 7.351, 20.219], [3.7, 2.289, 23.511], [4.949, 2.296, 21.927], [4.995, 4.044, 23.882], [4.995, 0.542, 23.882], [4.948, 5.799, 21.926], [0.224, 2.332, 17.972], [1.258, 5.243, 10.89], [2.695, 9.182, 12.957], [4.774, 1.321, 17.612], [7.842, 3.861, 16.117], [2.238, 8.743, 16.568], [1.064, 7.997, 14.778], [5.002, 0.341, 10.076], [6.105, 4.198, 12.624], [4.192, 8.881, 15.507], [7.36, 5.921, 15.083], [5.665, 7.072, 17.202], [1.504, 4.125, 20.322], [6.793, 8.747, 14.532], [9.364, 0.572, 17.176], [0.156, 2.386, 13.377], [1.968, 5.851, 18.701], [7.926, 7.401, 13.536], [5.331, 9.584, 18.362], [4.776, 8.805, 13.336]]}, "structure_after_r2SCAN": {"cell_angstrom": [10.5, 10.5, 29.0], "elements": "O Si O Si O O O Si Si Si Si O O O O O O O Si O O O O O O O O Si Si O O O Si Si Si Si O O O O O Si O Si Si O O Si O O O Si Si Si O O Si O O O O O O O O O O Si Si O O Si O O O Hf Hf O O O O Hf Hf O O Hf O O O Hf Hf O Hf O O O O O O Hf Hf Hf O Hf Hf O O O O O O O O O Hf Hf Hf O O O O Hf Hf O O O Hf O O Hf O Hf Hf O Hf O O O O Hf O O O O O O O Tm O Gd O Tm O O O O O O Gd Gd Tm Tm O Gd", "tags": "00011100100010000111001100100010110000110000111000011111110011111011111012211122112222122111112111222211121111111112222122222211112121212212222211111111111111111111", "positions_angstrom": [[5.39, 8.342, 5.696], [2.246, 3.444, 5.78], [2.34, 6.485, 7.764], [2.474, 6.249, 11.305], [7.986, 3.432, 10.904], [5.73, 2.393, 10.034], [1.194, 2.421, 5.062], [0.856, 8.887, 6.278], [7.758, 4.71, 9.916], [4.861, 2.137, 6.394], [2.404, 6.354, 6.134], [0.125, 1.775, 7.387], [7.511, 0.218, 10.267], [1.341, 10.381, 5.84], [5.27, 7.155, 8.011], [6.27, 3.005, 6.406], [5.158, 4.375, 8.254], [1.785, 2.826, 12.079], [9.943, 9.741, 11.738], [7.863, 5.55, 18.209], [3.773, 2.955, 5.487], [7.704, 4.504, 8.29], [2.949, 1.171, 16.674], [5.786, 10.448, 12.159], [3.962, 6.274, 5.766], [1.108, 8.76, 7.876], [2.357, 7.501, 10.212], [6.443, 4.4, 7.259], [5.823, 9.786, 6.309], [7.312, 9.922, 5.72], [7.615, 1.684, 12.667], [1.628, 7.661, 5.54], [8.699, 4.903, 14.889], [7.453, 3.291, 12.424], [0.986, 2.712, 8.367], [5.941, 8.342, 8.867], [6.418, 5.698, 6.267], [5.719, 9.681, 7.938], [0.138, 8.417, 12.344], [2.042, 6.691, 12.859], [4.353, 1.982, 7.945], [0.433, 1.247, 5.884], [5.031, 0.62, 5.836], [8.786, 10.09, 6.273], [1.51, 8.259, 13.219], [5.172, 8.672, 10.206], [3.994, 5.711, 11.493], [1.553, 7.498, 8.777], [9.752, 8.802, 6.01], [9.444, 0.815, 5.421], [1.853, 4.984, 5.444], [2.458, 2.213, 10.785], [0.054, 5.311, 9.8], [5.596, 5.572, 11.792], [10.448, 0.64, 12.202], [3.351, 0.914, 10.993], [7.32, 0.268, 11.933], [3.309, 3.425, 9.986], [0.121, 3.906, 9.014], [8.699, 10.322, 7.888], [7.568, 8.301, 9.085], [6.443, 5.533, 10.402], [8.565, 3.829, 13.538], [0.176, 6.683, 8.972], [9.779, 9.455, 10.146], [2.088, 3.343, 7.378], [1.422, 1.78, 9.582], [8.416, 9.682, 9.321], [4.642, 3.121, 9.138], [9.066, 5.548, 10.39], [8.376, 9.57, 12.368], [5.295, 6.881, 6.409], [6.075, 0.667, 16.051], [7.829, 0.646, 23.817], [7.501, 9.396, 22.004], [4.819, 7.684, 18.832], [8.239, 2.237, 20.027], [8.913, 8.162, 19.64], [10.27, 0.65, 23.766], [4.972, 9.402, 21.807], [1.955, 6.474, 16.512], [1.074, 5.812, 14.941], [1.138, 4.145, 22.292], [2.578, 4.144, 23.819], [5.019, 7.65, 23.766], [8.974, 5.896, 23.392], [6.565, 3.783, 20.196], [7.829, 4.145, 23.821], [2.251, 2.395, 22.005], [1.795, 2.477, 19.406], [9.426, 6.221, 19.881], [0.465, 9.674, 17.69], [6.524, 5.283, 16.875], [9.108, 0.315, 19.496], [2.579, 0.644, 23.818], [1.773, 3.946, 14.71], [7.871, 9.5, 17.435], [6.059, 6.875, 12.637], [7.501, 2.397, 22.005], [3.723, 5.895, 23.394], [3.724, 9.394, 23.392], [6.388, 4.147, 22.294], [2.384, 3.809, 17.778], [9.263, 4.029, 17.736], [0.16, 9.403, 19.637], [2.251, 9.396, 22.004], [3.771, 2.199, 19.346], [6.331, 7.861, 20.127], [9.667, 6.056, 14.001], [10.424, 5.658, 18.327], [5.437, 3.699, 17.632], [9.182, 4.024, 19.831], [4.199, 5.769, 19.127], [10.102, 4.682, 15.873], [4.775, 3.916, 19.504], [1.137, 0.646, 22.293], [8.975, 2.396, 23.394], [10.27, 4.151, 23.763], [10.224, 2.403, 21.808], [8.141, 2.325, 18.062], [7.829, 7.645, 23.818], [1.138, 7.646, 22.29], [8.974, 9.395, 23.393], [2.578, 7.644, 23.817], [10.222, 9.405, 21.807], [10.222, 5.904, 21.807], [6.16, 9.26, 16.263], [2.93, 8.078, 18.461], [1.209, 0.629, 20.149], [7.348, 9.517, 19.394], [2.251, 5.894, 22.004], [1.706, 2.647, 16.295], [6.388, 7.646, 22.293], [6.688, 0.8, 20.159], [6.388, 0.645, 22.292], [0.191, 1.596, 15.361], [7.501, 5.895, 22.006], [10.27, 7.651, 23.763], [0.789, 7.452, 20.116], [3.724, 2.395, 23.394], [4.973, 2.401, 21.81], [5.019, 4.15, 23.765], [5.019, 0.647, 23.765], [4.972, 5.904, 21.809], [0.295, 2.432, 17.884], [1.262, 5.27, 10.888], [2.699, 9.234, 12.931], [4.876, 1.346, 17.579], [7.896, 3.942, 16.071], [2.287, 8.869, 16.516], [1.054, 8.05, 14.743], [5.03, 0.356, 10.062], [6.084, 4.185, 12.587], [4.28, 8.921, 15.441], [7.436, 6.013, 15.046], [5.743, 7.145, 17.138], [1.559, 4.21, 20.22], [6.871, 8.788, 14.468], [9.386, 0.647, 17.08], [0.154, 2.455, 13.335], [2.024, 5.946, 18.644], [8.007, 7.435, 13.466], [5.392, 9.642, 18.281], [4.811, 8.814, 13.284]]}, "notes_on_the_results": {"known_limit": "Where our DFT code holds a lanthanide's 4f shell in the core, it uses pslibrary's PAW files with an added f projector. That projector was set by agreement with VASP, so a repeat in VASP isn't wholly independent. "}, "run_times": ["melt and quench of 2 cells with the learned potential PET-MAD, 64 runs (164 atoms): 3,252 to 5,712 s each on 4 vCPUs (AMD EPYC, Intel Xeon).", "r²SCAN relaxation in VASP, 128 runs (164 atoms): 1,380 to 11,804 s each on 16 vCPUs (AMD EPYC, Intel Xeon).", "HSE06 single point in VASP, 4 runs (164 atoms): 1,364 to 2,276 s each on 16 vCPUs (AMD EPYC)."]}